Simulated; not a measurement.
{"material": "amorphous Ta₂O₅", "defect": "Zr in place of Ta", "method": "These results are calculated by density functional theory, in the hybrid HSE06 unless a key names another functional. The film is modelled by 6 periodic cells, with no surface, which were chosen from 8 for a low energy and a wide gap. First the learned potential PET-MAD-S 1.6 quenched them from the melt at about 70 K/ps, with springs to keep hot anions from pairing. r²SCAN then aged each by keeping whichever of over 100 local disturbances lowered it, and r²SCAN+rVV10 relaxed it to zero stress. Plain r²SCAN then relaxed its atoms once more. Each site is a random Ta atom of a cell. The film only relaxes about the defect, and isn't melted or annealed with it, so an impurity that was there during growth may be bonded otherwise. Our plane-wave PAW DFT code relaxed each charge at fixed volume and spin, first in r²SCAN (500 eV) from distorted starts and from the neighbouring charges' structures, and then in HSE06 (450 eV) from the best of those, at Γ. Spin–orbit coupling and zero-point motion are left out. Charged cells have Kumagai and Oba's correction, and vertical levels that of Gake et al., both in our own code, with the film's dielectric constants from perturbation theory in r²SCAN, at Γ in one to three of its cells.", "known_error": "In our tests, mostly on vacancies, H and main-group guests in oxides and nitrides, a site's thermodynamic level in HSE06 moved by 0.05 eV in VASP at the same structures (root mean square), by 0.2 in a cell four times as large, and by 0.2 with 60% more starts, which moved a mean of six sites by 0.1. Most hardly moved, and a few by 1 eV or more. Those starts moved HSE06's vertical levels by 0.4 eV, and formation energies in both HSE06 and r²SCAN by 0.2, apart from two sites in Si₃N₄. Where we compared them, HSE06's gaps of such cells lay from about 1.5 eV under measured ones (SiO₂ and AlN) to about 1 over (Nb₂O₅), so whether a level near an edge is in a real film's gap isn't settled.", "check_against_measurements": "In HSE06, eleven vertical levels in amorphous oxides were 0.9 eV from measured absorption, photoemission and detrapping energies (root mean square), which misses our bar of 0.6, though an absorption also has the attraction that these leave out. The error in a change was 1.2 eV, against 2.1 for predicting none. HSE06's thermodynamic levels in two silicate glasses failed against redox potentials in melts: under 80% of pairs were in order, and changes were worse than predicting none. A melt compensates each charge and these cells don't, and the errors follow the defect's charge, by about 1 eV for each unit.", "definitions": "A level is the Fermi level at which two relaxed charges are equal in energy, whatever barrier lies between them. A vertical level keeps the atoms of its first charge, and has no attraction between electron and hole. Each method's edges are its own highest filled and lowest empty levels of the same cell with nothing added. They can be tail states, and they and the film's own traps can lie on the miscoordinated atoms that a fast quench leaves. U is the level at which a charge gains an electron less that at which it loses one. It is given only at sites where every carrier is on or beside the defect, and the spin on the Zr changes in both steps with no bond between anions made or broken, so its mean needn't be the difference of the mean levels. A carrier counts as spread if under about half of it lies in a sphere of 15 atoms' volume. So small a cell can't hold a shallow, hydrogen-like state. A state with no unpaired electron is spin-restricted. Each method has its own state of each charge, which is the lowest that it found, except that one with a spread carrier has to be 0.7 eV lower to count, and one with a carrier trapped elsewhere 0.5 eV. Charges that weren't tried can be lower, as the film itself can trap further carriers. A bond is any contact within 0.45 Å of the covalent radii's sum that no third atom bridges at over 80°. Formation energies have the Fermi level at the method's own valence edge, and exchange atoms with ω-Zr and bcc Ta. They leave out what the glass itself gained, where undoing the defect shows a gain. If the Zr held all the change, its formal valence would be the charge plus 5. An atom's spin or share is that in its Voronoi cell.", "charges_tried": ["0", "−1", "−2"], "site": "6 of 6", "place_angstrom": [0.74, 2.27, 9.05], "bonds_of_the_Ta_that_was_there_in_r2scan": "O at 1.92, O at 1.93, O at 1.94, O at 1.95, O at 2.09, O at 2.12 Å", "the_host_cells_atoms_by_number_of_bonds_in_r2scan": {"O": {"2": 54, "3": 21}, "Ta": {"4": 1, "5": 9, "6": 18, "7": 2}}, "structure_before_relaxing_made_from_the_r2scan_host": {"lattice_angstrom": [[11.771, -0.259, -0.158], [-0.258, 11.714, 0.072], [-0.147, 0.063, 10.835]], "positions_angstrom": {"O1": [6.88, 5.65, 2.78], "O2": [3.8, 0.93, 8.19], "O3": [10.75, 1.14, 3.87], "O4": [6.19, 8.53, 7.12], "O5": [8.62, 11.17, 3.33], "O6": [0.07, 5.25, 7.31], "O7": [11.25, 5.93, 4.68], "O8": [5.7, 2.17, 9.89], "O9": [7.59, 6.25, 7.73], "O10": [4.79, 5.9, 7.98], "O11": [0.36, 3.97, 9.86], "O12": [8.88, 4.71, 0.42], "O13": [8.34, 9.63, 6.53], "O14": [4.68, 4.22, 3.54], "O15": [10.03, 8.7, 3.91], "O16": [6.92, 3.32, 1.42], "O17": [3.72, 3.0, 0.75], "O18": [0.02, 7.33, 10.18], "O19": [7.99, 8.76, 2.0], "O20": [2.47, 4.02, 6.28], "O21": [2.38, 10.32, 9.46], "O22": [5.54, 10.63, 3.24], "O23": [1.29, 1.76, 7.26], "O24": [2.24, 11.01, 6.67], "O25": [1.93, 5.25, 3.95], "O26": [4.18, 1.75, 5.39], "O27": [5.2, 10.63, 8.81], "O28": [0.22, 9.36, 5.98], "O29": [8.71, 3.28, 3.51], "O30": [5.91, 9.42, 0.52], "O31": [2.63, 3.12, 8.89], "O32": [11.24, 0.87, 9.79], "O33": [4.19, 6.58, 5.5], "O34": [7.0, 7.18, 4.82], "O35": [10.67, 11.43, 1.7], "O36": [6.95, 1.12, 4.34], "O37": [3.32, 9.97, 1.47], "O38": [2.08, 2.46, 3.25], "O39": [4.24, 0.28, 0.14], "O40": [1.94, 1.11, 10.06], "O41": [7.75, 3.27, 7.35], "O42": [1.88, 0.48, 1.67], "O43": [-0.07, 3.37, 5.35], "O44": [5.27, 11.01, 6.23], "O45": [9.28, 1.61, 5.73], "O46": [8.77, 1.92, 9.84], "O47": [9.37, 9.86, 0.3], "O48": [9.12, 7.62, 10.1], "O49": [10.74, 8.2, 1.55], "O50": [4.25, 6.86, 3.08], "O51": [7.81, 0.35, 7.66], "O52": [9.7, 5.87, 2.59], "O53": [6.9, 6.97, 10.6], "O54": [10.74, 9.3, 8.57], "O55": [1.86, 6.74, 6.01], "O56": [1.03, 7.52, 3.08], "O57": [8.87, 1.57, 1.63], "O58": [0.51, 10.06, 0.28], "O59": [6.21, 4.84, 5.71], "O60": [0.43, 10.75, 3.52], "O61": [9.99, 5.4, 8.98], "O62": [2.64, 8.86, 4.65], "O63": [4.86, 3.24, 7.58], "O64": [4.79, 1.31, 2.74], "O65": [1.16, 0.84, 4.98], "O66": [9.68, 7.58, 6.49], "O67": [11.65, 2.16, 1.5], "O68": [6.76, 0.35, 0.83], "O69": [10.55, 11.29, 6.5], "O70": [6.91, 4.48, 9.39], "O71": [3.49, 8.67, 7.61], "O72": [2.02, 6.32, 8.67], "O73": [3.15, 11.3, 4.21], "O74": [10.78, 2.15, 7.67], "O75": [7.52, 9.66, 9.23], "Ta76": [7.51, 8.73, 10.9], "Ta77": [8.28, 4.61, 2.24], "Ta78": [7.33, 2.0, 0.21], "Ta79": [5.55, 5.86, 4.2], "Ta80": [9.51, 9.79, 2.37], "Ta81": [8.82, 1.89, 7.7], "Ta82": [6.67, 10.31, 7.66], "Ta83": [7.74, 7.66, 6.42], "Ta84": [3.79, 2.84, 2.63], "Ta85": [1.61, 10.39, 4.97], "Ta86": [8.26, 5.8, 9.72], "Ta87": [5.14, 0.19, 4.53], "Ta88": [2.67, 7.04, 4.08], "Ta89": [10.46, 1.18, 0.57], "Ta90": [0.7, 1.01, 3.05], "Ta91": [11.39, 1.3, 5.82], "Ta92": [3.27, 2.45, 6.86], "Ta93": [0.82, 4.99, 5.5], "Ta94": [3.26, 6.86, 7.36], "Ta95": [0.15, 5.69, 9.08], "Ta96": [8.71, 1.35, 3.82], "Ta97": [3.45, 10.6, 8.03], "Ta98": [10.39, 9.36, 6.75], "Ta99": [3.81, 2.0, 9.96], "Ta100": [5.1, 10.8, 1.44], "Ta101": [10.8, 8.6, 10.43], "Ta102": [10.94, 7.14, 3.25], "Ta103": [6.14, 4.61, 7.6], "Ta104": [2.13, 10.98, 0.42], "Zr105": [0.74, 2.27, 9.05]}}, "gap_in_hse06_ev": 4.88, "gap_in_r2scan_ev": 3.79, "levels": [{"charges": "0/−1", "above_valence_edge_in_hse06_ev": 1.14, "below_conduction_edge_in_hse06_ev": 3.73, "above_valence_edge_in_r2scan_ev": 0.55, "notes_on_hse06": ["Here a carrier lies mainly on the film's atoms beyond the defect's first neighbours at charge 0, in a trap that the film has anyway or that the defect made."]}, {"charges": "−1/−2", "above_valence_edge_in_hse06_ev": 4.86, "below_conduction_edge_in_hse06_ev": 0.02, "above_valence_edge_in_r2scan_ev": 3.87, "notes_on_hse06": ["Here a carrier lies mainly on the film's atoms beyond the defect's first neighbours at charge −2, in a trap that the film has anyway or that the defect made."]}], "states_in_hse06": [{"charge": "0", "unpaired_electrons": 1, "carriers": "some trapped elsewhere in the film", "lowest_of_the_charges_tried_at_fermi_levels": "below 1.14 eV", "formation_energy_in_r2scan_ev": 0.35, "bonds_of_the_added_Zr": "O at 2.00, O at 2.03, O at 2.05, O at 2.07, O at 2.17, O at 2.19 Å", "atoms_with_most_spin": [{"atom": "O56", "spin": 0.63, "from_the_added_atom_angstrom": 6.7, "bonds": "Ta at 2.03, Ta at 2.07 Å"}, {"atom": "O25", "spin": 0.34, "from_the_added_atom_angstrom": 6.1, "bonds": "Ta at 1.94, Ta at 2.04 Å"}], "other_minima": [{"uncorrected_energy_over_this_in_hse06_ev": 0.49, "unpaired_electrons": 1}, {"uncorrected_energy_over_this_in_hse06_ev": 0.55, "unpaired_electrons": 1, "carriers": "on or beside the defect"}], "unpaired_electrons_tried_in_either_method": [1], "starts": {"HSE06": 3, "r²SCAN": 10}, "largest_force_ev_per_angstrom": 0.032, "relaxed_positions_of_atoms_that_moved_over_0.15_angstrom": {"O15": [10.05, 8.5, 3.91], "O19": [8.25, 8.7, 2.06], "O24": [2.13, 10.89, 6.63], "O29": [8.56, 3.2, 3.51], "O30": [6.03, 9.28, 0.62], "O36": [6.95, 0.93, 4.36], "O37": [3.36, 9.85, 1.31], "O42": [1.86, 0.24, 1.83], "O44": [5.1, 10.98, 6.31], "O47": [9.54, 9.79, 0.38], "O49": [10.99, 8.15, 1.6], "O52": [9.6, 5.76, 2.59], "O53": [7.03, 6.91, 10.76], "O56": [1.04, 6.99, 2.87], "O60": [-0.05, 10.72, 3.57], "O62": [2.19, 8.86, 4.25], "O64": [4.73, 1.43, 2.93], "O65": [1.13, 0.8, 4.84], "O73": [3.09, 11.17, 4.26], "O75": [7.58, 9.71, 9.38], "Ta76": [7.66, 8.67, 11.06], "Ta77": [8.16, 4.49, 2.21], "Ta80": [9.82, 9.82, 2.44], "Ta82": [6.69, 10.29, 7.87], "Ta85": [1.38, 10.44, 4.91], "Ta90": [0.62, 1.09, 2.93], "Ta102": [10.85, 6.96, 3.19]}}, {"charge": "−1", "unpaired_electrons": 0, "lowest_of_the_charges_tried_at_fermi_levels": "above 1.14 eV and below 4.86 eV", "formation_energy_in_r2scan_ev": 0.89, "correction_included_in_hse06_ev": 0.08, "bonds_of_the_added_Zr": "O at 2.03, O at 2.04, O at 2.04, O at 2.06, O at 2.17, O at 2.25 Å", "unpaired_electrons_tried_in_either_method": [0], "starts": {"HSE06": 2, "r²SCAN": 8}, "largest_force_ev_per_angstrom": 0.026, "relaxed_positions_of_atoms_that_moved_over_0.15_angstrom": {"O2": [3.75, 0.91, 8.35], "O8": [5.51, 2.3, 10.05], "O11": [0.3, 4.11, 9.96], "O12": [8.83, 5.01, 0.36], "O15": [9.98, 8.56, 3.96], "O16": [7.1, 3.32, 1.32], "O17": [3.5, 3.04, 0.87], "O18": [0.19, 7.31, 10.34], "O19": [7.97, 8.65, 1.86], "O21": [2.38, 10.2, 9.58], "O26": [4.15, 1.66, 5.56], "O29": [8.87, 3.18, 3.29], "O32": [10.91, 0.74, 9.72], "O35": [10.78, 11.05, 2.06], "O38": [1.92, 2.43, 3.35], "O40": [1.84, 1.05, 10.22], "O41": [7.71, 3.36, 7.15], "O42": [2.09, 0.37, 1.88], "O44": [5.47, 11.02, 6.09], "O46": [8.42, 2.01, 9.55], "O47": [9.24, 10.25, 0.46], "O48": [9.17, 7.79, 10.2], "O51": [7.78, 0.39, 7.46], "O52": [9.85, 5.77, 2.57], "O53": [6.87, 7.2, 10.21], "O57": [8.9, 1.36, 1.38], "O58": [0.42, 10.17, 0.32], "O60": [0.67, 10.56, 3.6], "O61": [10.03, 5.66, 8.92], "O64": [4.68, 1.5, 2.89], "O65": [1.11, 0.7, 5.07], "O67": [11.63, 1.57, 1.41], "O73": [3.23, 11.22, 4.32], "O75": [7.63, 9.88, 9.17], "Ta76": [7.51, 8.89, 10.75], "Ta80": [9.38, 9.69, 2.5], "Ta82": [6.7, 10.37, 7.53], "Ta84": [3.58, 2.93, 2.74], "Ta85": [1.72, 10.32, 5.1], "Ta86": [8.25, 5.96, 9.59], "Ta89": [10.37, 0.47, 0.59], "Ta90": [0.71, 0.79, 3.11], "Ta92": [3.21, 2.4, 6.99], "Ta97": [3.43, 10.6, 8.19], "Ta99": [3.63, 2.02, 10.11], "Ta101": [10.94, 8.51, 10.51], "Zr105": [0.55, 2.26, 9.15]}}, {"charge": "−2", "unpaired_electrons": 1, "carriers": "some trapped elsewhere in the film", "lowest_of_the_charges_tried_at_fermi_levels": "above 4.86 eV", "formation_energy_in_r2scan_ev": 4.77, "correction_included_in_hse06_ev": 0.22, "bonds_of_the_added_Zr": "O at 2.02, O at 2.04, O at 2.04, O at 2.06, O at 2.15, O at 2.25 Å", "atoms_with_most_spin": [{"atom": "Ta96", "spin": 0.47, "from_the_added_atom_angstrom": 6.5, "bonds": "O at 1.87, O at 2.00, O at 2.02, O at 2.06, O at 2.10, O at 2.17 Å"}], "unpaired_electrons_tried_in_either_method": [1], "starts": {"HSE06": 3, "r²SCAN": 8}, "largest_force_ev_per_angstrom": 0.023, "relaxed_positions_of_atoms_that_moved_over_0.15_angstrom": {"O5": [8.55, 11.04, 3.45], "O12": [8.89, 4.96, 0.36], "O16": [7.09, 3.33, 1.31], "O18": [0.23, 7.26, 10.35], "O19": [8.04, 8.63, 1.89], "O26": [4.11, 1.7, 5.55], "O29": [8.79, 3.28, 3.37], "O32": [11.06, 0.61, 9.7], "O35": [10.75, 11.15, 1.93], "O38": [1.9, 2.46, 3.21], "O40": [1.92, 1.05, 10.2], "O42": [1.97, 0.32, 1.84], "O46": [8.64, 1.75, 9.78], "O47": [9.14, 10.34, 0.45], "O48": [9.17, 7.8, 10.22], "O51": [7.73, 0.37, 7.53], "O53": [6.89, 7.17, 10.32], "O57": [8.84, 1.35, 1.57], "O60": [0.48, 10.63, 3.64], "O61": [10.04, 5.67, 8.92], "O64": [4.67, 1.44, 2.9], "O67": [11.53, 1.66, 1.31], "O75": [7.61, 9.8, 9.17], "Ta76": [7.52, 8.88, 10.82], "Ta84": [3.62, 2.9, 2.7], "Ta86": [8.26, 5.95, 9.65], "Ta89": [10.27, 0.57, 0.47], "Ta90": [0.61, 0.87, 3.04], "Ta101": [10.97, 8.47, 10.47], "Zr105": [0.6, 2.22, 9.15]}}]}